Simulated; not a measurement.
{"formula": "Cu2(OH)3Cl", "space_group": "Pnma", "property": "orbital make-up of the electronic states", "method": {"name": "r²SCAN+U (U = 3 eV on Cu), with Löwdin's projections of the states", "program": "our DFT code", "known_error": "In our tests on eleven compounds of Cr to Ni, VASP's U, which acts on other orbitals than our DFT code's, gave the d states 1 to 9 points more of the valence edge, in one made the lowest empty state another band's, and moved the d states' centre up by up to 0.4 eV and the anion's p down by up to 0.6 in the five where those were compared, while another choice of orbitals often changes a share by 10 to 60% of itself."}, "notes": ["Our DFT code projects the states on free atoms' orbitals, made orthogonal by Löwdin's method, and our own script averages over energy, so counts and shares are approximate.", "A shell's centre is the mean energy of the middle 80% of its filled states, over all its element's atoms, and its marks are the means around their 10% and 90% points. Its count includes its share of the bonds, so a formally empty shell has one too.", "What a shell has below the lowest energy that is counted, as in the 2s bands of N, O and F, is left out, so its count can be short.", "Energies are from the valence-band top, and states are counted down to −12 eV. A shell may have gaps between its marks, so its centre is a mean and needn't be a level. Weight in a distant band can pull a mark far out, and the centre too.", "The U lowers the filled states of the shell that it acts on and raises the empty ones, so these figures depend on its size.", "The shares of the highest filled and the lowest empty state are means over any states that are degenerate with them. Those within 0.3 eV can differ, since a flatter band nearby can outweigh that state.", "The rest of the states lies in shells that aren't named, such as most elements' outer s, or in no orbital, as between the atoms. Most metals' empty p shells aren't projected on, so their neighbours' counts and shares take in part of that weight.", "The remaining notes are on the crystal's structure and ground state.", "In our tests on ten oxides and oxychlorides of divalent Cu, the gap in r²SCAN with a U missed measured ones by 0.4 eV on average, and was from 1.0 too narrow to 0.4 too wide.", "r²SCAN+U can choose the wrong magnetic order, or give one to a crystal that really has none."], "caution": "The crystal's structure or ground state is in some doubt; see the notes after the results.", "values": {"filled_shells": {"Cu 3d": {"electrons_per_atom": 9.2, "centre_eV": -3.33, "lower_mark_eV": -5.5, "upper_mark_eV": -1.5}, "O 2p": {"electrons_per_atom": 5.1, "centre_eV": -3.79, "lower_mark_eV": -7.0, "upper_mark_eV": -0.7}, "H 1s": {"electrons_per_atom": 0.3, "centre_eV": -6.19, "lower_mark_eV": -7.8, "upper_mark_eV": -2.8}, "Cl 3p": {"electrons_per_atom": 5.6, "centre_eV": -1.64, "lower_mark_eV": -3.7, "upper_mark_eV": -0.5}}, "shares_within_0.3_eV_of_the_valence_band_top_percent": {"O 2p": 58, "Cu 3d": 26, "Cl 3p": 14, "the rest": 2}, "shares_within_0.3_eV_of_the_conduction_band_bottom_percent": {"Cu 3d": 72, "O 2p": 21, "Cl 3p": 1, "the rest": 6}, "shares_of_the_highest_filled_state_percent": {"O 2p": 60, "Cu 3d": 27, "Cl 3p": 11, "the rest": 2}, "shares_of_the_lowest_empty_state_percent": {"Cu 3d": 77, "O 2p": 15, "Cl 3p": 1, "the rest": 8}, "other_spins_edge_below_the_valence_band_top_eV": 0.07, "other_spins_edge_above_the_conduction_band_bottom_eV": 0.09, "top_and_bottom_have_opposite_spins": false}, "structure": {"cell": {"a": 6.015, "b": 6.884, "c": 9.101}, "sites": [["Cu", "4a", 0, 0, 0], ["Cu", "4c", 0.1866, 0.25, 0.2557], ["O", "4c", 0.1491, 0.25, 0.9982], ["O", "8d", 0.0627, 0.5657, 0.7887], ["H", "4c", 0.2987, 0.25, 0.9578], ["H", "8d", 0.0768, 0.0473, 0.7244], ["Cl", "4c", 0.1465, 0.25, 0.5586]], "relaxed_in": "r²SCAN+U (U = 3 eV on Cu)", "starting_structure": "a measured one from the Crystallography Open Database"}, "ground_state": {"method": "r²SCAN+U", "program": "our DFT code", "energy_above_hull_meV_per_atom": 0, "magnetic_order": "ferrimagnetic", "kind_of_order_is_decided_in_this_method": false}, "notes_on_the_results": {"notes": ["The remaining notes are on the crystal's structure and ground state.", "The magnetic order is undecided, since the lowest states are too close to rank with confidence.", "The gap depends on the order: in r²SCAN+U and on the same k-points, another state, with opposed spins and no net moment, has a gap that is 0.09 eV wider.", "In its magnetic order, a distortion shifts atoms by up to 0.01 Å, which is averaged out in the structure that is given.", "The electrons with a U may settle in several states, and this is the lowest that a search found in this cell."]}, "run_times": {"this_property": ["Our DFT code, r²SCAN+U single point with density of states (36 atoms, 48 k-points, 432-point k-mesh for the density of states, spin-polarised): 17 min on 16 vCPUs (Intel Xeon)."]}}